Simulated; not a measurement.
{"formula": "Nb2CS2", "space_group": "R-3m", "property": "electric field gradients and quadrupole couplings", "method": {"name": "r²SCAN+rVV10", "program": "dft", "known_error": "In our tests on 74 crystals, 83 quadrupole couplings of various elements lay typically 10% from the measured ones, and within 25% four times in five, though small ones can be far off."}, "notes": ["The gradients are for atoms at rest. Vzz is the tensor's principal value of largest size. A coupling is the size of eQVzz/h, for the isotope's tabulated quadrupole moment Q (Stone, IAEA, INDC(NDS)-0833, 2021)."], "caution": "Some of these results are doubtful; see the notes after them.", "structure": {"cell": {"a": 3.283, "c": 25.682}, "sites": [["Nb", "6c", 0, 0, 0.3797], ["C", "3a", 0, 0, 0], ["S", "6c", 0, 0, 0.2241]], "relaxed_in": "r²SCAN+rVV10", "starting_structure": "a calculated one from the Materials Project"}, "values": {"sites": {"Nb": {"Vzz_1e21_V_per_m2": -2.95, "asymmetry": 0.0, "Vzz_axis": "along c", "isotope": "93Nb", "quadrupole_coupling_size_MHz": 22.8, "highest_NQR_line_MHz": 3.81}, "C": {"Vzz_1e21_V_per_m2": 0.2, "asymmetry": 0.0}, "S": {"Vzz_1e21_V_per_m2": -2.51, "asymmetry": 0.0, "isotope": "33S", "quadrupole_coupling_size_MHz": 4.2, "highest_NQR_line_MHz": 2.1}}}, "ground_state": {"method": "r²SCAN+rVV10", "program": "dft", "energy_above_hull_meV_per_atom": 36, "magnetic_order": "none"}, "notes_on_the_results": {"notes": ["By Löwdin's projections, Nb's d orbitals hold 3.97 electrons, and dxy + dx²−y² − (dxz + dyz)/2 − dz² is −0.03, with z along the axis of Vzz. These counts move charge from anions to cations, so they compare only between sites with like neighbours, and to about 0.03 electron. A positive imbalance makes Vzz more positive, but uneven p orbitals, which aren't counted, often outweigh it.", "At C and S, a coarser mesh of k-points may change the gradient by up to a quarter, or by 0.04 × 10²¹ V/m² where it is small."]}, "run_times": {"this_property": ["r²SCAN+rVV10 single point with electric field gradients (5 atoms, 5,488 k-points): 8 s on 16 vCPUs (Intel Xeon).", "r²SCAN+rVV10 single point with electric field gradients (5 atoms, 2,700 k-points): 7 s on 4 vCPUs (AMD EPYC).", "r²SCAN+rVV10 single point (5 atoms, 1,250 k-points): 11 s on 4 vCPUs (Intel Xeon).", "Together these used 3.3 vCPU-minutes."]}}